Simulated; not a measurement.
{"formula": "NaNbO2F2", "space_group": "P2_1/c", "property": "Seebeck coefficient against doping and temperature", "of": {"carriers": "holes"}, "method": {"name": "Boltzmann equation at a constant relaxation time, on r²SCAN's bands with spin–orbit coupling", "program": "The DFT code and BoltzTraP2 26.3.1", "known_error": "In our only tests with gaps over 1 eV in r²SCAN, on three oxides and TiCoSb, whose gaps reach 2.2 eV, it fell short of all 14 measured coefficients, typically by a third."}, "notes": ["BoltzTraP2 interpolated the bands from 229 k-points that symmetry leaves distinct, and misses further points near the edges by about 1 meV.", "Each mass is that of one parabolic band with as many holes and the same conductivity or Seebeck coefficient.", "While one sign of carrier conducts, the coefficient depends on how the relaxation time changes with energy, and not on its length. The second set of values has scattering in proportion to the density of states, which in doped crystals missed measurements by more, nearly always falling short, and sometimes had the wrong sign.", "Doping only moves the Fermi level in the static crystal's bands, which is crude at 10²¹ per cm³. Phonon drag and polarons are left out, and whether the crystal can be so doped or so heated isn't calculated.", "The remaining notes are on the crystal's structure and ground state.", "In a wide-gap oxide of Ti, V, Nb, Ta, Mo or W, the gap in r²SCAN is typically 0 to 15% below the measured edge of absorption, by our tests."], "caution": "Some of these results are doubtful; see the notes after them.", "structure": {"cell": {"a": 7.939, "b": 5.383, "c": 7.599, "beta": 101.64}, "sites": [["Na", "4e", 0.1444, 0.2239, 0.3748], ["Nb", "4e", 0.3447, 0.7309, 0.1789], ["O", "4e", 0.3224, 0.648, 0.9435], ["O", "4e", 0.4549, 0.0671, 0.7906], ["F", "4e", 0.1198, 0.5576, 0.1886], ["F", "4e", 0.1903, 0.0267, 0.1176]], "relaxed_in": "r²SCAN", "starting_structure": "a calculated one from the Materials Project"}, "values": {"net_doping_per_cm3": [1e+18, 1e+19, 1e+20, 1e+21], "seebeck_coefficient_microvolt_per_K": {"300 K": [791, 592, 394, 194], "600 K": [824, 626, 427, 226], "900 K": [853, 655, 456, 257]}, "seebeck_coefficient_with_scattering_by_density_of_states_microvolt_per_K": {"300 K": [775, 577, 378, 179], "600 K": [824, 626, 428, 229], "900 K": [867, 669, 471, 274]}, "seebeck_coefficient_by_axis_microvolt_per_K": {"best conducting": {"300 K": [812, 614, 415, 214], "600 K": [840, 642, 443, 241], "900 K": [868, 670, 471, 272]}, "second": {"300 K": [764, 565, 366, 164], "600 K": [795, 596, 398, 195], "900 K": [818, 619, 420, 220]}, "third": {"300 K": [793, 595, 398, 207], "600 K": [846, 648, 449, 249], "900 K": [862, 664, 465, 265]}}, "conductivity_over_relaxation_time_1e18_per_ohm_m_s": {"300 K": [0.004, 0.04, 0.4, 3.9], "600 K": [0.0032, 0.032, 0.32, 3.1], "900 K": [0.0026, 0.026, 0.26, 2.5]}, "conductivity_over_relaxation_time_by_axis_1e18_per_ohm_m_s": {"best conducting": {"300 K": [0.0066, 0.066, 0.66, 6.9], "600 K": [0.0061, 0.061, 0.61, 6.0], "900 K": [0.0055, 0.055, 0.55, 5.3]}, "second": {"300 K": [0.0052, 0.052, 0.52, 4.8], "600 K": [0.0034, 0.033, 0.33, 3.0], "900 K": [0.0024, 0.024, 0.24, 2.2]}, "third": {"300 K": [8.8e-05, 0.00088, 0.0087, 0.085], "600 K": [8e-05, 0.0008, 0.008, 0.079], "900 K": [7.2e-05, 0.00072, 0.0072, 0.07]}}, "fermi_level_below_the_valence_band_top_eV": {"300 K": [-0.18, -0.13, -0.06, 0.0], "600 K": [-0.41, -0.29, -0.17, -0.04], "900 K": [-0.65, -0.47, -0.29, -0.1]}, "conductivity_mass_in_electron_masses": {"300 K": [7.1, 7.1, 7.1, 7.2], "600 K": [8.8, 8.8, 8.9, 9.2], "900 K": [11, 11, 11, 11]}, "seebeck_mass_in_electron_masses": {"300 K": [10, 10, 9.9, 9.1], "600 K": [6.5, 6.5, 6.4, 6.0], "900 K": [5.4, 5.4, 5.4, 5.2]}, "highest_power_factor_over_relaxation_time_1e10_W_per_m_K2_s": {"300 K": 15, "600 K": 16, "900 K": 17}, "doping_at_that_power_factor_per_cm3": {"300 K": 1e+21, "600 K": 1e+21, "900 K": 1e+21}, "seebeck_coefficient_at_that_power_factor_microvolt_per_K": {"300 K": 194, "600 K": 226, "900 K": 257}, "gap_of_these_bands_eV": 3.9}, "ground_state": {"method": "r²SCAN", "program": "dft", "energy_above_hull_meV_per_atom": 0, "magnetic_order": "none"}, "notes_on_the_results": {"notes": ["The holes are so heavy that they may hop rather than move in bands, which the calculation assumes.", "The bands have a gap of 3.90 eV, against a gap of 3.90 eV without spin–orbit coupling.", "Within 0.3 eV of their top, the valence bands have maxima at the zone-boundary point k = (0.5, 0.5, 0) (one valley, shared by 2 bands) and at the zone-boundary point k = (0.5, 0.5, −0.5) (one valley, shared by 2 bands, 0.23 eV lower). Here k is in the reciprocal axes of the conventional cell. Valleys with a barrier of under 15 meV between them count as one.", "The values without an axis are for grains of all orientations side by side. In so low a symmetry the axes are the conductivity's principal ones, which are found anew at each doping and temperature. It can conduct under 5% as well along the third as it does at best, so the coefficient there is of little use.", "The highest power factor is sought among the dopings of 10¹⁷ to 10²¹ per cm³ that give the coefficient the carriers' own sign, and leave the Fermi level within 0.5 eV of the gap. At 300, 600 and 900 K it is still rising at one of those limits."]}, "run_times": {"this_property": ["r²SCAN+SOC single point with band energies, 3 runs (24 atoms, 32 k-points): from 42 s (bands at 115 k-points) to 56 s (bands at 39 k-points) on 16 vCPUs, summing to 2.4 min.", "BoltzTraP2, band interpolation and Boltzmann transport (24 atoms, 18 bands, 229 irreducible k-points): 6 s on 4 vCPUs (AMD EPYC).", "BoltzTraP2, band interpolation and search for valleys (24 atoms, 18 bands, 229 irreducible k-points): 3 s on 4 vCPUs (AMD EPYC).", "Together these used 38 vCPU-minutes."]}}